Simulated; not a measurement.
{"material": "amorphous As₅₀In₁₀Ge₈Se₃₂", "nominal_atomic_percent": {"As": 50.0, "Ge": 8.0, "In": 10.0, "Se": 32.0}, "how_its_cells_were_made": "A learned potential (a NEP) cooled 6 melts of about 100 atoms (starting temperature 1200 K) at 0.7 K/ps, under 0.3 GPa, and another, PET-MAD, annealed them. VASP, in r²SCAN+rVV10 without spin, then relaxed each glass's atoms and volume at 0 K. The melts were cooled under a load, which was chosen to bring six trial glasses near their measured densities. So fast a quench leaves more disorder than a real glass has, and the composition may really crystallise or unmix.", "cell": "Number 6 of 6. One cell's values scatter about the glass's.", "atoms_in_the_cell": {"As": 50, "Ge": 8, "In": 10, "Se": 32}, "structure": {"method": "A learned potential's quench, last relaxed in r²SCAN+rVV10 by our DFT code.", "cubic_cell_side_angstrom": 13.859, "positions_angstrom": {"As": [[5.08, 3.4, 11.42], [6.89, 1.68, 8.49], [7.89, 10.0, 4.31], [10.83, 3.21, 4.65], [8.12, 7.3, 1.14], [8.54, 0.1, 4.5], [6.03, 8.49, 1.97], [2.52, 7.79, 0.12], [13.78, 5.23, 5.33], [3.55, 10.42, 2.31], [6.55, 11.74, 1.08], [1.48, 11.01, 9.62], [4.48, 12.13, 3.95], [0.57, 6.19, 0.39], [2.1, 13.37, 10.17], [1.75, 9.91, 3.96], [4.17, 6.82, 1.77], [0.11, 0.79, 10.96], [0.04, 7.16, 9.91], [9.63, 2.7, 2.6], [8.77, 6.54, 3.41], [2.7, 6.02, 12.11], [4.76, 12.68, 13.49], [13.67, 13.59, 13.2], [11.54, 9.17, 13.74], [1.33, 5.87, 3.41], [5.47, 5.17, 0.57], [0.38, 4.83, 9.02], [2.55, 11.98, 0.77], [2.44, 7.65, 10.29], [1.66, 5.5, 7.05], [6.69, 7.77, 4.27], [2.79, 7.65, 4.54], [6.36, 1.21, 4.96], [10.75, 6.87, 12.46], [5.15, 5.76, 12.08], [7.02, 3.71, 9.91], [9.73, 1.54, 6.14], [13.07, 13.62, 7.55], [7.62, 2.84, 6.39], [12.68, 1.71, 4.04], [9.47, 9.42, 1.26], [11.39, 3.24, 0.83], [0.21, 2.82, 5.75], [6.02, 11.06, 5.55], [2.21, 9.75, 11.6], [12.23, 13.26, 9.92], [7.12, 13.16, 6.34], [1.86, 7.93, 6.79], [13.49, 3.11, 2.18]], "Ge": [[6.41, 2.2, 13.09], [8.01, 10.44, 13.42], [3.1, 4.13, 3.63], [3.96, 3.39, 1.34], [13.14, 6.18, 12.03], [12.54, 7.43, 1.33], [0.88, 1.4, 0.85], [8.93, 9.54, 6.48]], "In": [[9.71, 6.79, 8.73], [4.72, 10.64, 11.74], [11.63, 10.05, 8.27], [4.06, 4.11, 7.5], [10.68, 12.38, 1.79], [3.68, 10.63, 8.1], [8.02, 10.16, 9.83], [9.03, 0.3, 12.35], [12.87, 10.32, 3.66], [10.81, 3.62, 10.3]], "Se": [[10.8, 5.75, 0.89], [5.72, 11.62, 9.46], [9.41, 11.54, 11.83], [2.41, 2.73, 13.47], [10.33, 0.95, 9.97], [10.65, 4.57, 7.89], [7.86, 4.31, 2.96], [10.61, 8.75, 10.27], [10.91, 8.22, 6.47], [4.6, 1.59, 7.88], [11.18, 12.12, 4.29], [5.62, 1.68, 1.46], [4.19, 8.22, 7.33], [2.35, 2.22, 4.88], [6.49, 0.29, 11.65], [9.43, 11.5, 7.82], [8.28, 13.43, 1.14], [9.15, 5.52, 11.26], [12.93, 3.81, 11.79], [12.24, 7.81, 3.62], [13.43, 11.29, 6.93], [12.86, 10.91, 1.05], [4.87, 4.92, 4.97], [7.53, 8.21, 7.92], [6.79, 8.88, 12.06], [2.0, 13.76, 2.35], [2.43, 4.0, 9.86], [5.98, 5.45, 8.69], [11.48, 0.47, 0.02], [8.7, 2.8, 13.19], [2.59, 11.63, 5.49], [1.49, 0.39, 8.0]]}}, "density": {"method": "The volume that VASP's r²SCAN+rVV10 gave after the learned potential's quench.", "known_error": "It was about 4% under the measured density in 32 chalcogenide glasses and films.", "g_per_cm3": 4.99}, "thermal_conductivity": {"method": "Calculated by the harmonic theory of Allen and Feldman, in r²SCAN+rVV10 without spin, by our plane-wave PAW DFT code. That relaxed the cell's atoms again at its volume, to 0.003 eV/Å, and found its force constants by perturbation theory, at 300 eV and Γ. They were interpolated to 4×4×4 wavevectors, with the long-ranged forces of the Born charges. A mode's diffusivity sums its couplings to the others by the heat flux, and we gave that sum's delta function a Gaussian's standard deviation of 0.44 meV, which is four spacings of the lower half of the modes. The modes have Bose–Einstein statistics, and the structure is frozen at every temperature. Anharmonicity, the long free paths of sound waves, any electrons' heat and a film's interfaces are left out.", "known_error": "It usually reads low, and it failed its check on changes. For about 35 chalcogenide glasses and films at room temperature, it gave a median of about 0.75 of the measured value, and 0.6 to 1.15 for eight in ten. Most bulk selenides read about 0.7, as did Ge₂Sb₂Te₅, the best-measured film, while one laboratory's films and two Te-rich glasses mostly read high. It followed the changes among bulk Ge–Ga–Se glasses, but among like tellurides it did worse than assuming none. Other temperatures are unchecked, and many such glasses soften or crystallise below 600 K.", "at_300_k_w_per_m_k": 0.184, "along_x_y_and_z_at_300_k_w_per_m_k": [0.19, 0.172, 0.191], "by_temperature_w_per_m_k": {"100 K": 0.164, "150 K": 0.175, "200 K": 0.18, "250 K": 0.183, "300 K": 0.184, "400 K": 0.185, "500 K": 0.186, "600 K": 0.187}}, "dielectric_response": {"method": "Perturbation theory in r²SCAN+rVV10 by our DFT code, on one shifted k-point, with the ions' part from the harmonic modes at Γ. One soft mode can dominate that part in a cell.", "known_error": "These weren't checked against measurements, and defect levels in a quenched cell's gap can inflate them. In 99 chalcogenide cells the electronic constant was a median 6% above that of a method in VASP, and the static one 9%. In this cell, the program warned that the k-points may be too few for this response.", "electronic_dielectric_constant": 12.2, "static_dielectric_constant": 18.9, "mean_born_charges_e": {"As": 0.24, "Ge": 2.04, "In": 3.11, "Se": -1.86}}, "run_times": ["r²SCAN+rVV10 relaxation, perturbation theory with a field and Allen–Feldman sums in our DFT code (100 atoms): 1,058 s on 16 vCPUs (AMD EPYC)."]}